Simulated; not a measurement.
{"formula": "Co2PdAl3", "space_group": "P4/mmm", "property": "magnetic ground state among collinear orders", "method": {"name": "r²SCAN", "program": "dft", "known_error": "On metals of V to Ni other than oxides and halides in our tests, it told rightly whether a magnet has a net moment or is an antiferromagnet in 82 of 96, made strong magnets' net moments 14% too large on average, and gave moments to 13 of 22 that have no magnetic order. Its competing phases and elements may have used any of our builds. Put on one zero, their energies agreed within 0.13 meV per atom in nine of ten, but about one magnetic run in fifty ended in another state."}, "notes": ["The moments are spins alone, and a site's is that within a sphere whose radius is about 0.4 of its atom's shortest bond.", "r²SCAN puts the magnetic metals Cr, Fe and Co too low in energy beside many of their compounds, so one that has been made can seem unstable, most of all where that element is among its competing phases.", "Plain r²SCAN's moments in the antiferromagnetic metals that we tested were about right where the measured ones are large, but 1 to 2 μB too high where those are about 2 μB or less. Plain r²SCAN also gives moments, small or large, to many metals that have no magnetic order."], "caution": "Some of these results are doubtful; see the notes after them.", "structure": {"cell": {"a": 2.901, "c": 8.849}, "sites": [["Co", "2g", 0, 0, 0.3386], ["Pd", "1a", 0, 0, 0], ["Al", "1d", 0.5, 0.5, 0.5], ["Al", "2h", 0.5, 0.5, 0.1861]], "relaxed_in": "r²SCAN", "starting_structure": "a calculated one from the Alexandria database"}, "values": {"magnetic_order": "antiferromagnetic", "kind_of_order_is_decided_in_this_method": true, "net_moment_μB_per_formula_unit": 0.0, "site_moments_μB": {"Co": [0.89, -0.89], "Pd": [0.04, -0.04]}, "list_of_orders": [{"order": "parallel spins", "energy_meV_per_magnetic_atom": 0}, {"order": "the ground state's order (spins opposed in none of the Co–Co pairs at 2.86 Å, half at 2.90 Å and none at 5.99 Å)", "energy_meV_per_magnetic_atom": 1.1}, {"order": "spins opposed in none of the Co–Co pairs at 2.86 Å, none at 2.90 Å and all at 5.99 Å", "energy_meV_per_magnetic_atom": 18.8}, {"order": "spins opposed in none of the Co–Co pairs at 2.86 Å, half at 2.90 Å and all at 5.99 Å", "energy_meV_per_magnetic_atom": 27}, {"order": "spins opposed in all of the Co–Co pairs at 2.86 Å, none at 2.90 Å and all at 5.99 Å", "energy_meV_per_magnetic_atom": 36}]}, "ground_state": {"method": "r²SCAN", "program": "dft", "energy_above_hull_meV_per_atom": 24}, "notes_on_the_results": {"notes": ["By their coarse meshes of k-points, the list's energies can be several meV off.", "Spins are parallel out to 2.86 Å, and opposed in half of the Co–Co pairs at 2.90 Å and in half at 4.07 Å. The spins form alternating (100) layers, 2.9 Å apart.", "This is the lowest state found from 20 collinear starts. The list's distances and energies, per Co, are from rougher runs with fewer k-points, on one structure close to the final one. With the two compared states relaxed and with the full k-points, this state lies 4.2 meV per Co below parallel spins. The list leaves out further states, from +65 up.", "In its magnetic order, a distortion strains the crystal by up to 1.4%, which is averaged out in the structure that is given."]}}